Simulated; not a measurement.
{"formula": "LaPdAl4", "space_group": "Cmcm", "property": "Bader charges", "method": {"name": "r²SCAN, with Bader's analysis of the density", "program": "our DFT code", "known_error": "In our tests on over 100 crystals, our DFT code's and VASP's mean charges of an element differed by 0.01 e in the median, and by about 0.3 e at most, in perchlorates, where our DFT code's match a calculation with all the electrons."}, "notes": ["Sites are numbered by element in the order of the structure's list, and are given only where an element's atoms differ by 0.05 e or more.", "A Bader charge is not an oxidation state: in a salt it's usually smaller, and in an alloy it also counts how the atoms share the space.", "Our own script averages the atoms' charges, and gives any maximum of the density on a bond between two like atoms of a non-metal or metalloid to those atoms.", "Electrons between the atoms, as in an electride, count as an atom's unless the density has a maximum there."], "structure": {"cell": {"a": 4.286, "b": 16.103, "c": 6.782}, "sites": [["La", "4c", 0, 0.386, 0.25], ["Pd", "4c", 0, 0.7241, 0.25], ["Al", "4a", 0, 0, 0], ["Al", "4c", 0, 0.5744, 0.25], ["Al", "8f", 0, 0.1865, 0.0542]], "relaxed_in": "r²SCAN", "starting_structure": "a calculated one from the Alexandria database"}, "values": {"mean_charges_e": {"La": 1.23, "Pd": -3.45, "Al": 0.56}, "charges_of_unlike_sites_e": {"Al1": -0.33, "Al2": 0.37, "Al3": 1.09}, "mean_basin_volumes_Å3": {"La": 22.4, "Pd": 31.8, "Al": 15.7}}, "ground_state": {"method": "r²SCAN", "program": "our DFT code", "energy_above_hull_meV_per_atom": 39, "magnetic_order": "none"}, "run_times": {"this_property": ["Our DFT code, r²SCAN single point with Bader charges (12 atoms, 360 k-points): 40 s on 4 vCPUs (AMD EPYC)."]}}